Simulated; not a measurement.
{"formula": "SrCaPd2P2", "space_group": "P-3m1", "property": "plasma frequency and Fermi velocity", "method": {"name": "r²SCAN", "program": "The DFT code and BoltzTraP2 26.3.1", "known_error": "In our tests on 28 metals, its plasma frequencies missed the measured ones by 13% in the median and were mostly too high, most of all in the magnets Fe and FeSn, at 1.7 and 2.6 times the measured."}, "notes": ["BoltzTraP2 interpolated the bands from 512 irreducible k-points. The sums over the Fermi surface are at 300 K, without spin–orbit coupling. The plasma frequency is Drude's, unscreened. All electrons are taken to have one mean free path λ, which isn't calculated. Correlations that make electrons heavier are left out."], "structure": {"cell": {"a": 4.098, "c": 8.642}, "sites": [["Sr", "1a", 0, 0, 0], ["Ca", "1b", 0, 0, 0.5], ["Pd", "2d", "1/3", "2/3", 0.2612], ["P", "2d", "1/3", "2/3", 0.7403]], "relaxed_in": "r²SCAN", "starting_structure": "a calculated one from the Alexandria database"}, "values": {"plasma_frequency_eV": 5.04, "rms_fermi_velocity_1e5_m_per_s": 6.29, "resistivity_times_mean_free_path_1e-16_ohm_m2": 15.4, "lowest_plasma_frequency_eV": 0.97, "highest_plasma_frequency_eV": 6.14, "resistivity_times_mean_free_path_along_best_axis_1e-16_ohm_m2": 10.8, "resistivity_times_mean_free_path_along_worst_axis_1e-16_ohm_m2": 99.0}, "ground_state": {"method": "r²SCAN", "program": "dft", "energy_above_hull_meV_per_atom": 7, "magnetic_order": "none"}, "notes_on_the_results": {"notes": ["The plasma frequency is 6.14 eV in the ab plane and 0.97 along c, with a root mean square of 5.04. On their own k-mesh, these sums have 0.52 states per eV and atom at the Fermi level.", "The resistivity times λ is 10.8 × 10⁻¹⁶ Ω m² in the ab plane and 99.0 along c, with a harmonic mean of 15.4."]}, "run_times": {"this_property": ["r²SCAN single point with band energies, 2 runs (6 atoms, 450 k-points): 14 s (bands at 84 k-points) and 19 s (bands at 202 k-points) on 4 vCPUs (AMD EPYC).", "r²SCAN single point with band energies, 3 runs (6 atoms, 450 k-points): from 13 s to 17 s (both of those: bands at 320 k-points) on 16 vCPUs (AMD EPYC), summing to 44 s.", "BoltzTraP2, band interpolation and Boltzmann transport, 3 runs (6 atoms, 4 bands): from 6 s (84 irreducible k-points) to 8 s (512 irreducible k-points) on 4 vCPUs (AMD EPYC), summing to 20 s.", "Together these used 15 vCPU-minutes."]}}